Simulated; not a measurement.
{"formula": "GaAl3N4", "space_group": "Pmn2_1", "property": "point defect", "of": {"defect": "Mg on Ga's site"}, "method": {"name": "DD-RSH-CAM supercell at one k-point, with the atoms held where r²SCAN left them after a search in PBEsol, and corrected for its size", "program": "VASP 6.6.1, with our DFT code for the band gap and the permittivities, and pydefect 0.10.1 for the correction", "known_error": "Four deep acceptors' levels were 0.4 to 1.2 eV deeper than measured."}, "notes": ["Charges from +1 to −1 were calculated, in a supercell of 64 atoms whose images lie 9.7 Å apart. There, at one mean-value k-point, away from Γ, VASP relaxed seven defect structures with PBEsol, and then, with r²SCAN, the best at each charge that the defect held. A relaxation stops, often at its first step in the second functional, once it is predicted to gain under 4 meV more in the first or 8 meV in the second, and that gain is counted. One that runs out of steps may have up to 50 meV left. The size correction (after Kumagai and Oba) uses a static permittivity of 8.1 to 9.4 by axis.", "Only the nearest neighbours are listed, so longer bonds may be left out.", "The remaining notes are on the crystal's structure and ground state.", "The gap in r²SCAN is typically 20 to 30% too narrow, by our tests."], "values": {"host_band_gap_eV": 5.74, "stable_charges": [0, -1], "further_charges_may_be_stable": true, "transition_levels": [{"charges": "0/-1", "above_valence_band_eV": 1.18, "below_conduction_band_eV": 4.56}]}, "structure": {"cell": {"a": 6.248, "b": 5.41, "c": 5.039}, "sites": [["Ga", "2a", 0, 0.1661, 0], ["Al", "2a", 0, 0.8314, 0.4996], ["Al", "4b", 0.2499, 0.3339, 0.4995], ["N", "2a", 0, 0.1651, 0.3899], ["N", "2a", 0, 0.8248, 0.876], ["N", "4b", 0.2444, 0.6631, 0.3758]], "relaxed_in": "r²SCAN", "starting_structure": "a calculated one from the Alexandria database"}, "ground_state": {"method": "r²SCAN", "program": "our DFT code", "energy_above_hull_meV_per_atom": 2, "magnetic_order": "none"}, "notes_on_the_results": {"notes": ["VASP then ran DD-RSH-CAM on three of the defect's structures and on the perfect cell, with the atoms held. Those are the states that were stable in r²SCAN or might become so, and the hybrid hasn't tested any other charge. The valence-band top is the perfect cell's highest level, moved by r²SCAN's step from its k-point to the true top, and the gap of 5.7 eV is DD-RSH-CAM's by our DFT code. DD-RSH-CAM's share of exact exchange falls from 100% at short range to 22% at long range, which is the inverse of the crystal's electronic permittivity, and is half way between at 0.3 Å.", "As the Fermi level rises through the gap, the defect's charge goes from 0 to −1. (0/−1) lies 1.18 eV above the valence-band top and 4.56 eV below the conduction-band bottom. No positive state was found to be stable in the gap (but no starting structure put a second hole into the first one's distortion).", "Counting from the valence-band top, the study from r²SCAN's energies, in HSE06's gap of 5.0 eV, has (0/−1) at 0.92 eV. That puts (0/−1) 4.05 eV below HSE06's conduction-band bottom. That study's energy at a charge of 0 isn't plain r²SCAN's, whose self-interaction tends to spread a carrier. The trapped hole's energy is taken from its orbital, as calculated in the same structure without that carrier.", "At a charge of −1, it has 4 N at 2.02 to 2.05 Å, where Ga had 4 N at 1.95 Å. At a charge of 0, with one unpaired electron and 64% of the atoms' spin on one N, it has 4 N at 2.01 to 2.16 Å, where Ga had 4 N at 1.95 Å.", "With self-interaction taken out, the study in r²SCAN traps a hole 0.92 eV from the valence-band top, at a charge of 0. Methods can differ by half an eV or more on such a carrier, even on one structure."]}, "run_times": {"this_property": ["Our DFT code, r²SCAN DFPT permittivity and Born charges with their ground state (16 atoms, 54 k-points, further k-points of its own for the field's response): 11 s on 16 vCPUs (AMD EPYC).", "Our DFT code, RPA@r²SCAN dielectric matrix at one q-point with its ground state (16 atoms, 4 k-points, 711 empty bands, 150 eV screening cutoff): 18 s on 16 vCPUs (AMD EPYC).", "Our DFT code, DD-RSH-CAM single point (16 atoms, 36 k-points): 33 s on 16 vCPUs (AMD EPYC).", "Our DFT code, r²SCAN single point (16 atoms, 54 k-points): 5 s on 4 vCPUs (AMD EPYC).", "Our DFT code, HSE06 single point (16 atoms, 36 k-points): 19 s on 16 vCPUs (AMD EPYC).", "Our DFT code, r²SCAN single point with band energies (16 atoms, 108 k-points, bands at 4 k-points): 7 s on 4 vCPUs (AMD EPYC).", "Our DFT code, r²SCAN DFPT Γ-point phonons, permittivity and Born charges with their ground state (16 atoms, 54 k-points, further k-points of its own for the field's response): 25 s on 16 vCPUs (AMD EPYC).", "pydefect, finite-size charge corrections, 10 runs: 2 to 3 s each on 4 vCPUs (AMD EPYC), summing to 24 s.", "Its runs, timed or not, include those on the perfect crystal, and the semilocal search for the defect's structures."]}}